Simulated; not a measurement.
{"formula": "MnNb4O12", "space_group": "P1", "property": "relaxed structure and formation energy", "method": {"name": "r²SCAN+U (U = 1.7 eV on Mn)", "program": "dft", "known_error": "On oxides and halides with a U in our tests, it missed measured formation enthalpies by 0.03 eV per atom and volumes by 1% on average. Its competing phases and elements may have used any of our builds. Put on one zero, their energies agreed within 0.13 meV per atom in nine of ten, but about one magnetic run in fifty ended in another state."}, "notes": ["A learned potential took the relaxation's first steps, and DFT finished it. No distortion of lower symmetry was looked for, except any that an order of spins or orbitals brings, so the crystal may be unstable against one.", "The hull is built from a list of measured and predicted phases of these elements, in the same method. Most of those were relaxed by a learned potential and then loosely by DFT, which in a few left the potential's cell as it was.", "The energies of the metals with a U, and of O₂, F₂ and Cl₂, each have a shift that is fitted to measured formation enthalpies.", "A label such as Nb1 counts that element's sites, in the structure's order.", "The formation energy is relative to Mn's fitted energy, bcc Nb and O₂'s fitted energy.", "Our list of phases has no other structure of this formula, so none was compared.", "The relaxed crystal is itself among the listed phases, one from the Materials Project.", "In our tests on oxides, the gap in r²SCAN with a U missed measured ones by 0.5 eV on average, and was about as often too wide as too narrow.", "r²SCAN+U can choose the wrong magnetic order, or give one to a crystal that really has none."], "values": {"formation_energy_eV_per_atom": -2.737, "energy_above_hull_meV_per_atom": 53, "band_gap_eV": 2.34, "density_g_per_cm3": 4.84, "volume_Å3_per_atom": 12.47, "magnetic_order": "antiferromagnetic", "kind_of_order_is_decided_in_this_method": true, "net_moment_μB_per_formula_unit": 0.0, "dimensions_of_bonding": 3, "is_polar": true, "nearest_neighbours_Å": {"Nb–O": 1.78, "Mn–O": 1.84}, "neighbours": {"Mn": "6 O at 1.84 to 1.98 Å [MnO₆ octahedron, angles 81 to 103°]", "Nb1, Nb2, Nb3 and Nb4": "6 O at 1.78 to 2.27 Å [NbO₆ octahedron, uneven bonds, angles 71 to 104°]", "O1, O2, O9, O10 and O11": "1 Mn at 1.84 to 1.98 Å and 2 Nb at 1.93 to 2.23 Å", "O3, O6 and O12": "2 Nb at 1.83 to 2.01 Å (140 to 154° apart)", "O4, O7 and O8": "2 Nb (1 at 1.78 to 1.80 and 1 at 2.10 to 2.18 Å) (145° apart)", "O5": "1 Mn at 1.88 Å and 2 Nb at 1.97 and 2.27 Å"}, "shortest_distances_of_other_pairs_Å": {"Mn–Nb": 2.83, "Nb–Nb": 3.61}, "lowest_mixture_of_other_formulas": [{"formula": "Nb2O5", "space_group": "C2/c", "share_of_atoms": 0.824, "formation_energy_eV_per_atom": -2.995, "structure_is_from": "the Materials Project"}, {"formula": "MnO2", "space_group": "P4_2/mnm", "share_of_atoms": 0.176, "formation_energy_eV_per_atom": -1.836, "structure_is_from": "the Materials Project"}], "energy_above_that_mixture_meV_per_atom": 53}, "structure": {"cell": {"a": 5.067, "b": 5.544, "c": 7.592, "alpha": 83.86, "beta": 88.9, "gamma": 89.72}, "sites": [["Mn", "1a", 0.0003, -0.001, 0.0002], ["Nb", "1a", 0.0119, 0.6032, 0.7944], ["Nb", "1a", 0.4707, 0.1175, 0.2945], ["Nb", "1a", 0.5098, 0.1384, 0.7801], ["Nb", "1a", 0.9732, 0.6076, 0.3171], ["O", "1a", 0.1029, 0.6827, 0.0587], ["O", "1a", 0.1865, 0.9547, 0.7784], ["O", "1a", 0.1899, 0.3416, 0.3588], ["O", "1a", 0.2998, 0.8417, 0.3687], ["O", "1a", 0.3232, 0.138, 0.055], ["O", "1a", 0.3353, 0.4616, 0.7553], ["O", "1a", 0.6047, 0.1281, 0.5534], ["O", "1a", 0.6851, 0.4496, 0.2565], ["O", "1a", 0.7236, 0.8578, 0.8804], ["O", "1a", 0.8155, 0.9711, 0.2159], ["O", "1a", 0.8363, 0.3024, 0.8892], ["O", "1a", 0.8769, 0.6437, 0.5706]], "relaxed_in": "r²SCAN+U (U = 1.7 eV on Mn)", "before_relaxation": {"source": "a calculated one from the Materials Project", "space_group": "P1", "cell": {"a": 5.172, "b": 5.641, "c": 7.737, "alpha": 83.96, "beta": 89.11, "gamma": 89.59}, "sites": [["Mn", "1a", 0, 0, 0], ["Nb", "1a", 0.0079, 0.6031, 0.7946], ["Nb", "1a", 0.474, 0.1146, 0.2923], ["Nb", "1a", 0.5068, 0.1391, 0.7815], ["Nb", "1a", 0.9771, 0.6069, 0.3159], ["O", "1a", 0.1009, 0.6836, 0.0588], ["O", "1a", 0.1865, 0.9544, 0.781], ["O", "1a", 0.1972, 0.3455, 0.3539], ["O", "1a", 0.3019, 0.8423, 0.3678], ["O", "1a", 0.3233, 0.1369, 0.0561], ["O", "1a", 0.33, 0.4605, 0.7594], ["O", "1a", 0.5942, 0.1283, 0.5549], ["O", "1a", 0.6917, 0.4437, 0.2602], ["O", "1a", 0.7247, 0.8597, 0.8786], ["O", "1a", 0.8148, 0.9694, 0.2158], ["O", "1a", 0.8334, 0.3042, 0.8877], ["O", "1a", 0.8834, 0.6453, 0.5691]]}}, "notes_on_the_results": {"notes": ["Through its 6 O, Mn shares a face with 1 Nb, edges with 3 Nb, and corners with 3 Nb. Through its 6 O, each Nb shares a face with 0 to 1 Mn, edges with 0 to 2 Mn, and corners with 0 to 2 Mn and 6 Nb (Nb–O–Nb 126 to 154°).", "Occupations of the d shells' natural orbitals, out of 1 for each spin, with U = 1.7 eV on Mn: Mn, majority 0.99 × 3, 0.49, 0.48 and minority 0.33, 0.32, 0.14, 0.13, 0.11.", "Whether the band gap is direct is left open, since the calculated cell, of 34 atoms, is nearly 4 copies of a smaller one, whose bands it folds together."]}, "run_times": {"relaxation_and_ground_state": ["The learned potential PET-OMat, first guess at the structure, which DFT may not use (17 atoms): 16 s on 4 vCPUs (AMD EPYC).", "r²SCAN+U single point, 15 runs (spin-polarised): from 8 s (17 atoms, 48 k-points, light settings) to 75 s (34 atoms, 100 k-points) on 16 vCPUs (AMD EPYC), summing to 5.1 min.", "r²SCAN+U single point (17 atoms, 48 k-points, light settings): 16 s on 4 vCPUs (AMD EPYC).", "r²SCAN+U relaxation (17 atoms, 48 k-points, spin-polarised, 7 steps): 26 s on 16 vCPUs (AMD EPYC).", "r²SCAN+U single point with band energies, 3 runs (34 atoms, 100 k-points, spin-polarised): from 1.8 min (bands at 66 k-points) to 3.0 min (bands at 125 k-points) on 16 vCPUs (AMD EPYC), summing to 6.7 min.", "Together these used 3.3 vCPU-hours."]}}